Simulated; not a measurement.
{"material": "amorphous Nb₀.₆Sc₀.₄O₂.₁ on 4H-SiC", "family": "amorphous insulators on GaN and silicon carbide", "design": {"channel": "4H-SiC", "host": "Nb", "guest": "Sc", "share": 0.4, "nitrogen": 0}, "what": "one cell of amorphous Nb₀.₆Sc₀.₄O₂.₁", "formula": "Nb19Sc13O67", "method": "Quenched from the melt with the learned potential PET-MAD, which also gave the vibrations, and relaxed with its cell in r²SCAN (our DFT code). The gap with vibrations is from one snapshot, so its difference from the gap at rest is noisy. A gap is at Γ. It passes over one filled level for every 20 anions, and up to as many empty ones that are spread over fewer than ten atoms. The number of empty levels that are passed over is 1 in r²SCAN, 1 in HSE06, and in dielectric-dependent PBE0 1 at rest and 3 in the snapshot. So those four gaps may not all end on the same level. With 1 empty level passed over in each, and the same filled ones, the gaps would be 3.54, 4.61, 5.45 and 5.17 eV. Our DFT code is version 0.2.0, and VASP is version 6.6.1, in our patched build r10. PET-MAD gives forces in two ways, as the gradient of its energy and by a quicker direct prediction, which needn't agree with it. This cell was quenched with the gradient, and the glasses in the method's own check against measurements with the direct forces. The optical permittivity is from r²SCAN in VASP.", "check_against_measurements": {"summary": "Barriers for holes were compared with 18 photoemission values from three groups, mostly of simple oxides on GaN. A change of insulator within one group's values was 0.63 eV off, against 1.03 eV for predicting no change, but among the metal oxides alone it was hardly better than predicting no change. Barriers for electrons failed the same check (1.6 eV off, no better than no change), and oxynitrides, the interface's own dipole and the other properties are unchecked.", "properties": {"barrier for holes": {"bar": "missed, with an error in a change of 0.63 eV, where 0.5 was allowed and predicting no change gives 1.03", "least_change_taken_as_resolved": "0.65 eV"}}, "failed": {"barrier for electrons": "an error in a change of 1.63 eV, against a bar of 0.50 and 1.60 for predicting no change"}}, "known_limit": "Against 12 measured cases on GaN and SiC, ten of this method's conduction edges were within about 0.8 eV, as often high as low. MgO's was about 3 eV too low, and that of an oxide of Al and Ti 1.5 eV too high. So a change in the barrier for electrons between insulators was no better than predicting none.", "caveats": ["By our own rule, a cell is partly crystallised if its cations' strongest Bragg peak is over half a perfect crystal's. Glassy ones have 0.15 to 0.4 of it, and some lie between.", "The hybrid's gaps of these glasses can miss those of real films by about 2 eV either way. Silica's is 9.9 eV against a measured 8.9 (Afanas'ev and Stesmans, 2000), and MgO's barriers on GaN are 2.3 eV for holes and 0.1 for electrons, against a measured 1.2 and 2.8 (Supardan and colleagues, 2019)."], "quench_ps": 13.8, "partly_crystallised": false, "density_g_cm3": 3.953, "optical_permittivity_zz": 3.893, "gap_ev": {"r2scan": 3.538, "hse06": 4.613, "dielectric_dependent_pbe0": 5.447, "dielectric_dependent_pbe0_with_vibrations": null}, "cations": {"Nb": {"anions_around": 5.684, "median_bond_angstrom": 1.958}, "Sc": {"anions_around": 5.923, "median_bond_angstrom": 2.109}}, "largest_force_left_ev_angstrom": 0.035, "structure_from_learned_potential": {"lattice_angstrom": [[11.356, 0.0, 0.0], [0.0, 11.356, 0.0], [0.0, 0.0, 11.356]], "sites_fractional": [["O", 0.5191, 0.8842, 0.2372], ["Sc", 0.9877, 0.1657, 0.6601], ["O", 0.6402, 0.8883, 0.0506], ["O", 0.7274, 0.0285, 0.3087], ["Nb", 0.1277, 0.5261, 0.9356], ["Sc", 0.0541, 0.2111, 0.1763], ["O", 0.0493, 0.1405, 0.476], ["Sc", 0.3128, 0.1332, 0.1163], ["O", 0.7185, 0.7937, 0.7828], ["O", 0.6987, 0.6903, 0.1879], ["Nb", 0.8755, 0.0638, 0.3957], ["O", 0.2358, 0.538, 0.3138], ["O", 0.8387, 0.9839, 0.902], ["O", 0.7777, 0.3099, 0.9082], ["O", 0.8303, 0.7131, 0.9722], ["Nb", 0.589, 0.5735, 0.8186], ["Nb", 0.4488, 0.1076, 0.7989], ["Nb", 0.198, 0.8252, 0.4724], ["O", 0.0051, 0.1493, 0.8357], ["Nb", 0.1968, 0.4076, 0.6015], ["O", 0.165, 0.7609, 0.1858], ["O", 0.2709, 0.3938, 0.9128], ["O", 0.3566, 0.4449, 0.5765], ["Nb", 0.7421, 0.2679, 0.0592], ["O", 0.3291, 0.7738, 0.4056], ["O", 0.2727, 0.2493, 0.5044], ["O", 0.5222, 0.4233, 0.8486], ["O", 0.1253, 0.2845, 0.6874], ["O", 0.2632, 0.9972, 0.5325], ["O", 0.0279, 0.5924, 0.0613], ["O", 0.982, 0.0564, 0.2477], ["O", 0.4093, 0.9598, 0.7349], ["Nb", 0.8378, 0.651, 0.1213], ["O", 0.708, 0.1087, 0.0693], ["O", 0.9439, 0.5846, 0.282], ["O", 0.5775, 0.3189, 0.0601], ["O", 0.7494, 0.5419, 0.781], ["O", 0.4094, 0.189, 0.9487], ["O", 0.0764, 0.0066, 0.6833], ["Sc", 0.4603, 0.3068, 0.534], ["Sc", 0.5446, 0.7316, 0.1056], ["Nb", 0.2358, 0.968, 0.7121], ["Nb", 0.0989, 0.5451, 0.2181], ["O", 0.4398, 0.5169, 0.0529], ["O", 0.8341, 0.1347, 0.5516], ["O", 0.0845, 0.4699, 0.5034], ["Sc", 0.8837, 0.4152, 0.8196], ["O", 0.0536, 0.3884, 0.2329], ["Nb", 0.3684, 0.5144, 0.2113], ["Sc", 0.2247, 0.8209, 0.0112], ["O", 0.8864, 0.332, 0.6615], ["O", 0.2202, 0.6666, 0.8974], ["O", 0.6899, 0.3112, 0.2449], ["O", 0.3852, 0.788, 0.0561], ["O", 0.9204, 0.7994, 0.2037], ["O", 0.042, 0.3821, 0.9109], ["O", 0.4888, 0.2149, 0.385], ["Sc", 0.2954, 0.6565, 0.7365], ["Nb", 0.6999, 0.915, 0.8939], ["O", 0.8897, 0.66, 0.6221], ["O", 0.6405, 0.3296, 0.5385], ["O", 0.2126, 0.167, 0.2715], ["Nb", 0.7978, 0.3147, 0.5183], ["O", 0.9729, 0.8197, 0.7919], ["O", 0.2185, 0.5141, 0.095], ["O", 0.8692, 0.2539, 0.3726], ["O", 0.9219, 0.9268, 0.4436], ["Nb", 0.527, 0.2893, 0.247], ["O", 0.1942, 0.9102, 0.861], ["O", 0.4292, 0.6607, 0.2322], ["O", 0.275, 0.9672, 0.1312], ["O", 0.3731, 0.3213, 0.1496], ["O", 0.4788, 0.209, 0.6819], ["O", 0.0554, 0.9215, 0.0432], ["Sc", 0.8627, 0.4027, 0.2658], ["O", 0.8074, 0.4867, 0.1134], ["Nb", 0.0479, 0.8932, 0.2032], ["O", 0.1876, 0.5171, 0.7293], ["Sc", 0.3416, 0.8331, 0.2328], ["O", 0.2343, 0.7966, 0.6442], ["O", 0.4797, 0.4386, 0.3124], ["O", 0.2696, 0.1232, 0.7809], ["O", 0.8915, 0.2666, 0.133], ["O", 0.832, 0.4619, 0.4439], ["Sc", 0.0148, 0.9746, 0.8695], ["Nb", 0.4257, 0.3695, 0.9766], ["Sc", 0.9568, 0.593, 0.4772], ["Nb", 0.201, 0.1214, 0.4307], ["O", 0.4697, 0.6419, 0.7303], ["Nb", 0.8742, 0.6984, 0.7799], ["O", 0.9792, 0.575, 0.8392], ["O", 0.1606, 0.9385, 0.347], ["O", 0.0847, 0.7148, 0.4465], ["O", 0.4985, 0.1168, 0.1798], ["O", 0.6, 0.0377, 0.8435], ["Nb", 0.6194, 0.0035, 0.1857], ["O", 0.1593, 0.1847, 0.0411], ["Sc", 0.1517, 0.2429, 0.8718], ["O", 0.5927, 0.6571, 0.9509]]}, "structure_after_r2scan": {"lattice_angstrom": [[11.284, -0.103, -0.279], [-0.103, 11.08, -0.17], [-0.279, -0.17, 11.507]], "sites_fractional": [["O", 0.517, 0.8999, 0.2451], ["Sc", 0.0046, 0.1729, 0.6579], ["O", 0.6465, 0.881, 0.0715], ["O", 0.7446, 0.0316, 0.3081], ["Nb", 0.1289, 0.5374, 0.9578], ["Sc", 0.0682, 0.2303, 0.1728], ["O", 0.072, 0.1603, 0.484], ["Sc", 0.3189, 0.1462, 0.1136], ["O", 0.7075, 0.7652, 0.7698], ["O", 0.6844, 0.6618, 0.177], ["Nb", 0.8939, 0.0722, 0.3914], ["O", 0.2435, 0.5398, 0.3256], ["O", 0.8096, 0.9764, 0.9047], ["O", 0.7792, 0.2935, 0.8985], ["O", 0.7999, 0.7145, 0.9698], ["Nb", 0.5993, 0.6082, 0.8016], ["Nb", 0.4269, 0.0716, 0.81], ["Nb", 0.1975, 0.8082, 0.4731], ["O", 0.0103, 0.1668, 0.8334], ["Nb", 0.2057, 0.4251, 0.6045], ["O", 0.1541, 0.7659, 0.1852], ["O", 0.2746, 0.413, 0.9214], ["O", 0.3448, 0.3709, 0.5435], ["Nb", 0.7475, 0.2748, 0.0504], ["O", 0.3389, 0.7812, 0.425], ["O", 0.3447, 0.1309, 0.478], ["O", 0.5224, 0.4603, 0.8539], ["O", 0.142, 0.3058, 0.6956], ["O", 0.1994, 0.9712, 0.5438], ["O", 0.0198, 0.5998, 0.0713], ["O", 0.0049, 0.0782, 0.256], ["O", 0.3602, 0.9044, 0.7676], ["Nb", 0.8247, 0.6417, 0.1132], ["O", 0.704, 0.1144, 0.0741], ["O", 0.9252, 0.5824, 0.2772], ["O", 0.578, 0.3225, 0.0487], ["O", 0.7551, 0.5349, 0.7793], ["O", 0.3902, 0.1855, 0.9342], ["O", 0.0292, 0.9932, 0.694], ["Sc", 0.4739, 0.2501, 0.54], ["Sc", 0.5275, 0.7273, 0.104], ["Nb", 0.1881, 0.9508, 0.714], ["Nb", 0.0969, 0.5777, 0.2356], ["O", 0.4524, 0.5404, 0.0638], ["O", 0.8504, 0.1283, 0.5449], ["O", 0.0804, 0.4812, 0.5109], ["Sc", 0.8895, 0.4051, 0.8251], ["O", 0.0575, 0.4087, 0.2374], ["Nb", 0.3687, 0.5204, 0.2255], ["Sc", 0.2078, 0.8392, 0.0208], ["O", 0.8994, 0.3347, 0.6599], ["O", 0.2132, 0.6741, 0.9027], ["O", 0.7012, 0.3258, 0.2335], ["O", 0.3696, 0.7911, 0.066], ["O", 0.9046, 0.7966, 0.1922], ["O", 0.0503, 0.3863, 0.9212], ["O", 0.5345, 0.223, 0.379], ["Sc", 0.3224, 0.7054, 0.7605], ["Nb", 0.6871, 0.8745, 0.9071], ["O", 0.9021, 0.6757, 0.6134], ["O", 0.653, 0.3107, 0.563], ["O", 0.2242, 0.1856, 0.2698], ["Nb", 0.8037, 0.312, 0.5206], ["O", 0.9546, 0.8201, 0.8199], ["O", 0.2178, 0.5329, 0.1122], ["O", 0.8755, 0.2523, 0.3707], ["O", 0.9617, 0.9227, 0.3943], ["Nb", 0.5393, 0.3003, 0.2436], ["O", 0.1592, 0.9254, 0.8752], ["O", 0.4264, 0.6747, 0.2439], ["O", 0.2785, 0.9782, 0.1306], ["O", 0.3813, 0.3387, 0.1463], ["O", 0.4869, 0.1547, 0.6952], ["O", 0.0384, 0.941, 0.0632], ["Sc", 0.8694, 0.4011, 0.2625], ["O", 0.8077, 0.4707, 0.0889], ["Nb", 0.033, 0.8958, 0.2168], ["O", 0.2525, 0.5466, 0.7056], ["Sc", 0.342, 0.8469, 0.2405], ["O", 0.2009, 0.7748, 0.6407], ["O", 0.4941, 0.451, 0.3138], ["O", 0.2541, 0.1072, 0.754], ["O", 0.8976, 0.2626, 0.1302], ["O", 0.8262, 0.4604, 0.4448], ["Sc", 0.9891, 0.9932, 0.8858], ["Nb", 0.4387, 0.397, 0.9768], ["Sc", 0.9512, 0.5945, 0.4699], ["Nb", 0.2027, 0.0992, 0.4082], ["O", 0.4815, 0.6473, 0.6981], ["Nb", 0.876, 0.6876, 0.7703], ["O", 0.9851, 0.5734, 0.8376], ["O", 0.1904, 0.9328, 0.3345], ["O", 0.0868, 0.6963, 0.3927], ["O", 0.5012, 0.1283, 0.1729], ["O", 0.5641, 0.981, 0.8646], ["Nb", 0.6238, 0.0099, 0.1877], ["O", 0.1631, 0.1941, 0.0383], ["Sc", 0.1696, 0.2515, 0.8752], ["O", 0.5576, 0.7071, 0.9249]]}, "notes_on_the_results": {"why_null": "Values of dielectric_dependent_pbe0_with_vibrations that aren't known to be sound are left out."}, "run_times": ["r²SCAN and HSE06 on the channel's crystal in our DFT code (8 atoms): 8 s on 16 vCPUs (Intel Xeon).", "melt and quench of the insulator on the channel with PET-MAD, 10 runs (273 atoms): 717 to 2,547 s each on 16 vCPUs (AMD EPYC, Intel Xeon).", "r²SCAN relaxation of the stack in our DFT code, 10 runs (369 atoms): 213 to 732 s each on 16 vCPUs (AMD EPYC, Intel Xeon).", "melt, quench and vibrations of the glass with PET-MAD, on its energy's gradient, 6 runs (99 atoms): 1,687 to 1,873 s each on 4 vCPUs (Intel Xeon).", "r²SCAN relaxation of the glass in our DFT code, 6 runs (99 atoms): 183 to 858 s each on 16 vCPUs (AMD EPYC, Intel Xeon).", "levels of the glass in our DFT code, once with HSE06 and twice with dielectric-dependent PBE0, 6 runs (99 atoms): 219 to 718 s each on 16 vCPUs (AMD EPYC, Intel Xeon)."]}